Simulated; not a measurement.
{"formula": "Ba3SrPt", "space_group": "C2/m", "property": "magnetic moments under pressure", "method": {"name": "r²SCAN+rVV10, from cells of slightly less and more volume with the shape and atoms relaxed, at 0 K", "program": "dft", "known_error": "In our tests of r²SCAN on three strongly magnetic metals, the net moment's fall with pressure was within 12% of the measured one in two of them, but three times too small in YFe₂, and in 29 crystals whose d ln m/d ln V was 1 or more, another meta-GGA found no magnetic order in half, and typically differed by a factor of two in the rest."}, "notes": ["Its molecules, chains or layers are only weakly bound to one another, so the modulus, and any slope per GPa, is rough.", "The values leave out spin–orbit coupling.", "The remaining notes are on the crystal's structure and ground state.", "r²SCAN+rVV10 can give a metal moments that are too large, or that the real one lacks, and can choose the wrong order."], "caution": "Some of these results are doubtful; see the notes after them.", "structure": {"cell": {"a": 15.127, "b": 9.167, "c": 7.597, "beta": 105.23}, "sites": [["Ba", "4i", 0.1319, 0, 0.7563], ["Ba", "8j", 0.1127, 0.252, 0.2314], ["Sr", "4i", 0.3749, 0, 0.2504], ["Pt", "2a", 0, 0, 0], ["Pt", "2b", 0, 0.5, 0]], "relaxed_in": "r²SCAN+rVV10", "starting_structure": "a calculated one from the Alexandria database"}, "values": {"log_moment_slope_with_log_volume": null, "hydrostatic_bulk_modulus_GPa": 12.0}, "ground_state": {"method": "r²SCAN+rVV10", "program": "dft", "energy_above_hull_meV_per_atom": 0, "magnetic_order": "ferromagnetic", "kind_of_order_is_decided_in_this_method": false}, "notes_on_the_results": {"notes": ["With 2% less and more volume (steps of 0.02 in ln V), and the shape and atoms relaxed, in the same magnetic order, the pressure changes by +0.25 and −0.23 GPa, which is a bulk modulus of 12.0 GPa. Each 1% of volume changes a by 0.50%, b by 0.11% and c by 0.53%, and the angles too.", "The integral of the spin density's size, which is 0.23 μB per atom, changes by −3.42% when squeezed and by +0.69% when stretched. Those make no single slope, as where the spin state changes. The squeezed side alone gives a d ln m/d ln V of 1.71 and the stretched side 0.35, and neither counts as a result.", "The remaining notes are on the crystal's structure and ground state.", "The crystal's relaxation moved far from the starting structure.", "The magnetic order is undecided, since no order with opposed spins was tried."]}, "run_times": {"this_property": ["r²SCAN+rVV10 relaxation in a fixed cell, 9 runs (10 atoms, 168 k-points, spin-polarised): from 56 s (1 step) to 5.2 min (4 steps) on 16 vCPUs, summing to 24 min."]}}